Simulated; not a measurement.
{"formula": "Rb2KCrBr6", "space_group": "P2_1/c", "property": "orbital make-up of the electronic states", "method": {"name": "r²SCAN+U+rVV10 (U = 1 eV on Cr), with Löwdin's projections of the states", "program": "our DFT code", "known_error": "In our tests on eleven compounds of Cr to Ni, VASP's U, which acts on other orbitals than our DFT code's, gave the d states 1 to 9 points more of the valence edge, in one made the lowest empty state another band's, and moved the d states' centre up by up to 0.4 eV and the anion's p down by up to 0.6 in the five where those were compared, while another choice of orbitals often changes a share by 10 to 60% of itself."}, "notes": ["Our DFT code projects the states on free atoms' orbitals, made orthogonal by Löwdin's method, and our own script averages over energy, so counts and shares are approximate.", "A shell's centre is the mean energy of the middle 80% of its filled states, over all its element's atoms, and its marks are the means around their 10% and 90% points. Its count includes its share of the bonds, so a formally empty shell has one too.", "Energies are from the valence-band top, and states are counted down to −17 eV. A shell may have gaps between its marks, so its centre is a mean and needn't be a level. Weight in a distant band can pull a mark far out, and the centre too.", "The U lowers the filled states of the shell that it acts on and raises the empty ones, so these figures depend on its size.", "The shares of the highest filled and the lowest empty state are means over any states that are degenerate with them. Those within 0.3 eV can differ, since a flatter band nearby can outweigh that state.", "The rest of the states lies in shells that aren't named, such as most elements' outer s, or in no orbital, as between the atoms. Most metals' empty p shells aren't projected on, so their neighbours' counts and shares take in part of that weight.", "These states are calculated without spin–orbit coupling, which would split Br 4p and Rb 4p.", "The remaining notes are on the crystal's structure and ground state.", "In our tests on five chlorides and bromides, the gap in r²SCAN with a U was up to 1.5 eV too narrow.", "r²SCAN+U+rVV10 can choose the wrong magnetic order, or give one to a crystal that really has none."], "caution": "The crystal's structure or ground state is in some doubt; see the notes after the results.", "values": {"filled_shells": {"Rb 4p": {"electrons_per_atom": 6.0, "centre_eV": -9.02, "lower_mark_eV": -9.1, "upper_mark_eV": -9.0}, "K 3p": {"electrons_per_atom": 6.0, "centre_eV": -11.91, "lower_mark_eV": -12.2, "upper_mark_eV": -11.9}, "Cr 3d": {"electrons_per_atom": 4.5, "centre_eV": -1.91, "lower_mark_eV": -3.2, "upper_mark_eV": -0.4}, "Br 4p": {"electrons_per_atom": 5.6, "centre_eV": -1.13, "lower_mark_eV": -2.5, "upper_mark_eV": -0.1}}, "shares_within_0.3_eV_of_the_valence_band_top_percent": {"Br 4p": 96, "Cr 3d": 3, "the rest": 1}, "shares_within_0.3_eV_of_the_conduction_band_bottom_percent": {"Cr 3d": 57, "Br 4p": 37, "the rest": 6}, "shares_of_the_highest_filled_state_percent": {"Br 4p": 99, "the rest": 1}, "shares_of_the_lowest_empty_state_percent": {"Cr 3d": 59, "Br 4p": 31, "the rest": 10}, "other_spins_edge_below_the_valence_band_top_eV": 0.0, "other_spins_edge_above_the_conduction_band_bottom_eV": 1.56, "top_and_bottom_have_opposite_spins": true}, "structure": {"cell": {"a": 7.571, "b": 7.95, "c": 13.378, "beta": 124.51}, "sites": [["Rb", "4e", 0.2764, 0.07, 0.753], ["K", "2a", 0, 0, 0], ["Cr", "2d", 0.5, 0, 0.5], ["Br", "4e", 0.201, 0.01, 0.2776], ["Br", "4e", 0.2615, 0.6695, 0.0384], ["Br", "4e", 0.3696, 0.2293, 0.0371]], "relaxed_in": "r²SCAN+U+rVV10 (U = 1 eV on Cr)", "starting_structure": "a calculated one from the Alexandria database"}, "ground_state": {"method": "r²SCAN+U+rVV10", "program": "our DFT code", "energy_above_hull_meV_per_atom": 25, "magnetic_order": "ferromagnetic", "kind_of_order_is_decided_in_this_method": false}, "notes_on_the_results": {"notes": ["The highest energy at which Rb 4p holds most of the states is −8.95 eV, and the next band begins 5.40 eV above that. The highest energy at which K 3p holds most of the states is −11.85 eV, and the next band begins 2.75 eV above that.", "The remaining notes are on the crystal's structure and ground state.", "The magnetic order is undecided, since the lowest states are too close to rank with confidence. The spins lie 7.6 Å or more apart and hardly couple, so they would be paramagnetic at all but the lowest temperatures.", "The gap depends on the order: in r²SCAN+U+rVV10 and on the same k-points, another state, with opposed spins and no net moment, has a gap that is 0.07 eV wider."]}, "run_times": {"this_property": ["Our DFT code, r²SCAN+U+rVV10 single point with density of states (20 atoms, 48 k-points, 280-point k-mesh for the density of states, spin-polarised): 2.5 min on 16 vCPUs (Intel Xeon)."]}}